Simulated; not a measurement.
{"formula": "Ba2Pd6AuSb", "space_group": "C2/m", "property": "relaxed structure and formation energy", "method": {"name": "r²SCAN", "program": "dft", "known_error": "On alloys and other crystals with few anions or none in our tests, it missed measured formation enthalpies by 0.05 eV per atom and volumes by 1.5% on average. Its competing phases and elements may have used any of our builds. Put on one zero, their energies agreed within 0.13 meV per atom in nine of ten, but about one magnetic run in fifty ended in another state."}, "notes": ["A learned potential took the relaxation's first steps, and DFT finished it. No distortion of lower symmetry was looked for, except any that an order of spins or orbitals brings, so the crystal may be unstable against one.", "The values with spin–orbit coupling rest on a further run, with no atom moved. All the others leave it out.", "The hull is built from a list of measured and predicted phases of these elements, in the same method. Most of those were relaxed by a learned potential and then loosely by DFT, which in a few left the potential's cell as it was.", "In our tests the cohesive energies of 22 transition metals missed by 0.4 eV per atom on average, and a compound carries its elements' errors in proportion.", "The states at the Fermi level are averaged over about 0.1 eV.", "A label such as Pd1 counts that element's sites, in the structure's order.", "The formation energy is relative to bcc Ba, fcc Pd (ferromagnetic in r²SCAN, unlike the real metal; the moments lower that metal by about 10 meV per Pd atom), fcc Au and rhombohedral Sb.", "Our list of phases has no other structure of this formula, so none was compared."], "structure": {"cell": {"a": 12.654, "b": 5.586, "c": 8.992, "beta": 133.03}, "sites": [["Ba", "4i", 0.2674, 0, 0.8081], ["Pd", "4i", 0.2483, 0, 0.4025], ["Pd", "8j", 0.0153, 0.2412, 0.2771], ["Au", "2a", 0, 0, 0], ["Sb", "2d", 0, 0.5, 0.5]], "relaxed_in": "r²SCAN", "before_relaxation": {"source": "a calculated one from the Alexandria database", "space_group": "C2/m", "cell": {"a": 12.726, "b": 5.668, "c": 9.051, "beta": 132.77}, "sites": [["Ba", "4i", 0.2671, 0, 0.8059], ["Pd", "4i", 0.2485, 0, 0.4032], ["Pd", "8j", 0.0147, 0.2417, 0.277], ["Au", "2a", 0, 0, 0], ["Sb", "2d", 0, 0.5, 0.5]]}}, "values": {"formation_energy_eV_per_atom": -0.588, "energy_above_hull_meV_per_atom": 42, "cohesive_energy_eV_per_atom": 4.05, "band_gap_eV": 0.0, "states_at_fermi_level_per_eV_per_atom": 0.33, "unenhanced_sommerfeld_coefficient_mJ_per_K2_per_mol_of_atoms": 0.78, "density_g_per_cm3": 8.81, "volume_Å3_per_atom": 23.23, "magnetic_order": "none", "formation_energy_with_spin_orbit_eV_per_atom": -0.586, "band_gap_with_spin_orbit_eV": 0.0, "states_at_fermi_level_with_spin_orbit_per_eV_per_atom": 0.33, "dimensions_of_bonding": 3, "is_polar": false, "nearest_neighbours_Å": {"Pd–Sb": 2.58, "Pd–Au": 2.72, "Ba–Pd": 3.3}, "neighbours": {"Ba": "11 Pd at 3.30 to 3.74 Å, 2 Au at 3.54 Å and 2 Sb at 3.76 Å", "Pd1": "1 Sb at 2.66 Å, 6 Pd (2 at 2.69, 2 at 2.75 and 2 at 3.28 Å), 1 Au at 2.73 Å and 3 Ba (2 at 3.30 and 1 at 3.49 Å)", "Pd2": "1 Sb at 2.58 Å, 4 Pd (2 at 2.69, 1 at 2.75 and 1 at 2.89 Å), 1 Au at 2.72 Å and 4 Ba at 3.38 to 3.74 Å", "Au": "6 Pd (4 at 2.72 and 2 at 2.73 Å) and 4 Ba at 3.54 Å", "Sb": "6 Pd (4 at 2.58 and 2 at 2.66 Å) and 4 Ba at 3.76 Å"}, "lowest_mixture_of_other_formulas": [{"formula": "BaPd3Sb", "space_group": "I4_1md", "share_of_atoms": 0.5, "formation_energy_eV_per_atom": -0.74, "structure_is_by_analogy": true}, {"formula": "BaPd3Au2", "space_group": "P6/mmm", "share_of_atoms": 0.25, "formation_energy_eV_per_atom": -0.525, "structure_is_from": "OQMD"}, {"formula": "Ba2Pd7", "space_group": "R-3m", "share_of_atoms": 0.15, "formation_energy_eV_per_atom": -0.464, "structure_is_from": "Alexandria"}, {"formula": "Ba3Pd7Au2", "space_group": "R-3m", "share_of_atoms": 0.1, "formation_energy_eV_per_atom": -0.599, "structure_is_from": "Alexandria"}], "energy_above_that_mixture_meV_per_atom": 42}, "notes_on_the_results": {"notes": ["No lower state came from starting with parallel spins."]}, "run_times": {"relaxation_and_ground_state": ["The learned potential PET-MAD, first guess at the structure, which DFT may not use (10 atoms): 13 s on 4 vCPUs (AMD EPYC).", "r²SCAN single point, 2 runs (10 atoms): 17 s (45 k-points, spin-polarised) and 23 s (160 k-points, light settings) on 4 vCPUs (AMD EPYC).", "r²SCAN single point, 3 runs (10 atoms): from 12 s (160 k-points, spin-polarised, light settings) to 17 s (384 k-points) on 16 vCPUs (AMD EPYC), summing to 42 s.", "r²SCAN relaxation (10 atoms, 180 k-points, 5 steps): 18 s on 16 vCPUs (AMD EPYC).", "r²SCAN single point with band energies (10 atoms, 240 k-points, bands at 276 k-points): 18 s on 16 vCPUs (AMD EPYC).", "r²SCAN single point with density of states (10 atoms, 108 k-points, 864-point k-mesh for the density of states): 22 s on 16 vCPUs (AMD EPYC).", "r²SCAN+SOC single point with density of states (10 atoms, 108 k-points, 864-point k-mesh for the density of states): 72 s on 16 vCPUs (AMD EPYC).", "Together these used 49 vCPU-minutes."]}}